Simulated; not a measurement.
{"formula": "Sr6FeIr2O12", "space_group": "C2/m", "property": "band gap", "method": {"name": "HSE06, without phonons or spin–orbit coupling", "program": "dft"}, "notes": ["HSE06 exaggerates a metal's splitting of the spins, and can make a half-metal of one that really has no such gap, or no moments.", "The calculation keeps the crystal's symmetry, so it could miss a gap that needs orbitals or charges to order, or atoms to pair.", "Spin–orbit coupling, which is left out, can open a gap in a partly filled 4d or 5d shell.", "An atomic sphere holds only a third to three quarters of a 4d or 5d ion's spin.", "The remaining notes are on the crystal's structure and ground state.", "The magnetic orders were compared without spin–orbit coupling, which is strong on Ir, and can change which is lowest.", "r²SCAN+U can choose the wrong magnetic order, or give one to a crystal that really has none."], "caution": "Some of these results are doubtful; see the notes after them.", "structure": {"cell": {"a": 16.604, "b": 5.529, "c": 6.891, "beta": 113.67}, "sites": [["Sr", "4i", 0.1141, 0, 0.7075], ["Sr", "4i", 0.2112, 0, 0.292], ["Sr", "4i", 0.452, 0, 0.7115], ["Fe", "2a", 0, 0, 0], ["Ir", "4i", 0.3325, 0, 1], ["O", "4e", 0.25, 0.25, 0], ["O", "4i", 0.0537, 0, 0.3226], ["O", "4i", 0.2807, 0, 0.6768], ["O", "4i", 0.3884, 0, 0.322], ["O", "8j", 0.0846, 0.2533, 0.0007]], "relaxed_in": "r²SCAN+U (U = 2.5 eV on Fe)", "starting_structure": "a guess, made by putting other elements into another crystal's structure, and relaxing or resizing it with learned potentials"}, "values": {"band_gap_eV": 0.0, "gap_of_one_spin_eV": 3.86, "sizes_of_the_largest_moments_within_atomic_spheres_μB": {"Fe": 3.97, "Ir": 0.74, "O": 0.23}}, "ground_state": {"method": "r²SCAN+U", "program": "dft", "energy_above_hull_meV_per_atom": 0, "band_gap_eV": 0.0, "band_gap_with_spin_orbit_eV": 0.0, "magnetic_order": "ferromagnetic", "kind_of_order_is_decided_in_this_method": false}, "notes_on_the_results": {"notes": ["The bands touch, cross or nearly do, so any gap is under 0.05 eV.", "The band edges aren't followed once the gap has closed, so how far the bands overlap or have crossed is unknown.", "It is a half-metal in HSE06: the majority spin has a gap of 3.86 eV, with the Fermi level about 1.2 eV above the gap's lower edge.", "HSE06's state is the lower of two that were found with the d or f orbitals filled differently, by 18 meV per atom.", "In r²SCAN+U it is a half-metal too.", "The remaining notes are on the crystal's structure and ground state.", "The magnetic order is undecided, since the lowest states are too close to rank with confidence.", "The crystal comes out as a metal with its U, which suits insulators: a U favours moments, and an order of charges or orbitals that would open a gap can be missed.", "Spin–orbit coupling takes the ground state's density of states at the Fermi level from 0.07 to 0.20 per eV per atom."], "on_the_method": {"known_error": "In our tests HSE06 and r²SCAN disagreed on which magnets are half-metals, as on Co₂MnSi and Co₂FeSi, and we have no test of one spin's gap against measurement."}}, "run_times": {"this_property": ["HSE06 single point with band energies, 2 runs (21 atoms, 48 k-points, bands at 9 k-points, spin-polarised): 7.3 to 19 min each on 16 vCPUs (AMD EPYC).", "PBEsol+U single point, 4 runs (21 atoms, 9 k-points, spin-polarised): 6 to 23 s each on 4 vCPUs (AMD EPYC), summing to 47 s.", "PBEsol+U search for the lowest filling of the orbitals (21 atoms, 9 k-points, spin-polarised, light settings): 2.5 min on 4 vCPUs (AMD EPYC).", "Together these used 7.2 vCPU-hours."]}}